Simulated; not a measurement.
{"formula": "Cu2TeSe3", "space_group": "Cc", "property": "effective masses", "method": {"name": "r²SCAN without spin–orbit coupling or phonons, as the bare bands' conductivity masses, averaged over each edge's carriers at 300 K", "program": "The DFT code and BoltzTraP2 26.3.1"}, "notes": ["A carrier's mass is the harmonic mean over directions.", "The distance to the next band is the least at one k-point, among the states within 0.1 eV of the edge.", "Spin–orbit coupling on its heavy atoms can change the masses markedly.", "Coordinates of k are in the reciprocal axes of the conventional cell.", "The remaining notes are on the crystal's structure and ground state.", "r²SCAN puts Cu's and Ag's filled d levels too high, so such a compound's gap is typically 0.6 to 1.1 eV too narrow, and can close."], "caution": "Some of these results are doubtful; see the notes after them.", "values": {"electron_mass_mₑ": 0.57, "electron_masses_by_direction_mₑ": {"along b": 0.47, "at 6° from a": 0.49, "at 6° from the normal to the ab plane": 0.87}, "electron_density_of_states_mass_mₑ": 0.88, "effective_density_of_conduction_states_at_300_K_per_cm3": 2.1e+19, "conduction_bottom_at": "near k = (0.26, 1, 0.31)", "distance_to_the_next_conduction_band_eV": 0.34, "hole_mass_mₑ": 1.1, "hole_masses_by_direction_mₑ": {"along b": 0.66, "along [10−1]": 1.2, "at 6° from [101]": 3.4}, "hole_density_of_states_mass_mₑ": 2.5, "effective_density_of_valence_states_at_300_K_per_cm3": 9.8e+19, "valence_top_at": "near k = (0, 0.08, 0)", "distance_to_the_next_valence_band_eV": 0.0}, "structure": {"cell": {"a": 6.773, "b": 11.558, "c": 7.581, "beta": 109.39}, "sites": [["Cu", "4a", 0, 0.0588, 0], ["Cu", "4a", 0.0455, 0.2601, 0.5172], ["Te", "4a", 0.0082, 0.3677, 0.9713], ["Se", "4a", 0.3646, 0.0604, 0.0403], ["Se", "4a", 0.406, 0.3965, 0.1572], ["Se", "4a", 0.4131, 0.2849, 0.6814]], "relaxed_in": "r²SCAN", "starting_structure": "a calculated one from the Alexandria database"}, "ground_state": {"method": "r²SCAN", "program": "dft", "energy_above_hull_meV_per_atom": 57, "magnetic_order": "none"}, "notes_on_the_results": {"notes": ["The gap of these bands, 0.52 eV, is well under HSE06's with spin–orbit coupling, 0.98, so their edges may be other states than the real ones, or have other shapes."], "on_the_method": {"known_error": "These bands' gap is far from HSE06's, which our tests don't cover, and a light band's mass can then be off by a factor of two or more."}}, "run_times": {"this_property": ["r²SCAN single point with band energies, 6 runs (12 atoms, 100 k-points): from 26 s (bands at 55 k-points) to 3.0 min (bands at 281 k-points) on 16 vCPUs, summing to 8.3 min.", "r²SCAN single point with band energies (12 atoms, 100 k-points, bands at 2 k-points): 69 s on 4 vCPUs (Intel Xeon).", "BoltzTraP2, band interpolation and Boltzmann transport (12 atoms, 6 bands, 698 irreducible k-points): 27 s on 4 vCPUs (Intel Xeon).", "Together these used 2.3 vCPU-hours."]}}